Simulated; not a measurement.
{"formula": "AgBi2F11", "space_group": "Ibam", "property": "magnetic ground state among collinear orders", "method": {"name": "r²SCAN", "program": "dft", "known_error": "On oxides and halides that come out as metals without a U in our tests, it told rightly whether a magnet has a net moment or is an antiferromagnet in 25 of 44, and gave moments to 32 of 38 that have no magnetic order. Its competing phases and elements may have used any of our builds. Put on one zero, their energies agreed within 0.13 meV per atom in nine of ten, but about one magnetic run in fifty ended in another state."}, "notes": ["The values leave out spin–orbit coupling.", "r²SCAN puts Cu's and Ag's filled d levels too high, so such a compound's gap is typically 1 to 2 eV too narrow, and can close."], "values": {"magnetic_order": "none", "kind_of_order_is_decided_in_this_method": true, "net_moment_μB_per_formula_unit": 0.0}, "structure": {"cell": {"a": 8.09, "b": 10.131, "c": 10.717}, "sites": [["Ag", "4a", 0, 0, 0.25], ["Bi", "8j", 0.1361, 0.315, 0], ["F", "4d", 0.5, 0, 0], ["F", "8j", 0.1335, 0.7106, 0], ["F", "16k", 0.0924, 0.1787, 0.1353], ["F", "16k", 0.2508, 0.4194, 0.1353]], "relaxed_in": "r²SCAN", "starting_structure": "a calculated one from the Alexandria database"}, "ground_state": {"method": "r²SCAN", "program": "dft", "energy_above_hull_meV_per_atom": 49}, "notes_on_the_results": {"notes": ["No lower state came from starting with parallel spins.", "Spin–orbit coupling takes the ground state's density of states at the Fermi level from 0.13 to 0.17 per eV per atom."]}}